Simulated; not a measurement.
{"formula": "Y2MnScS6", "space_group": "P2_1/c", "property": "effective masses", "method": {"name": "r²SCAN without spin–orbit coupling or phonons, as the bare bands' conductivity masses, averaged over each edge's carriers at 300 K", "program": "The DFT code and BoltzTraP2 26.3.1", "known_error": "We have no test on magnets or on bands as narrow as its holes', whose masses depend strongly on the functional, and whose real carriers often hop as small polarons."}, "notes": ["A carrier's mass is the harmonic mean over directions.", "The distance to the next band is the least at one k-point, among the states within 0.1 eV of the edge.", "The masses are averaged over magnetic domains.", "The moments are held in their order, which a real crystal may have lost at 300 K. Another order, even of nearly the same energy, can halve or double a heavy mass.", "The remaining notes are on the crystal's structure and ground state.", "r²SCAN can choose the wrong magnetic order, or give one to a crystal that really has none."], "caution": "Some of these results are doubtful; see the notes after them.", "values": {"electron_mass_mₑ": 2.7, "electron_masses_by_direction_mₑ": {"at 2° from the normal to the ab plane": 1.4, "at 2° from a": 4.1, "along b": 5.2}, "electron_density_of_states_mass_mₑ": 4.0, "effective_density_of_conduction_states_at_300_K_per_cm3": 2e+20, "distance_to_the_next_conduction_band_of_its_spin_eV": 0.0, "hole_mass_mₑ": 4.3, "hole_masses_by_direction_mₑ": {"along b": 2.7, "at 8° from a": 4.7, "at 8° from the normal to the ab plane": 8.8}, "hole_density_of_states_mass_mₑ": 6.1, "effective_density_of_valence_states_at_300_K_per_cm3": 3.8e+20, "distance_to_the_next_valence_band_of_its_spin_eV": 0.0}, "structure": {"cell": {"a": 6.301, "b": 7.052, "c": 11.114, "beta": 124.51}, "sites": [["Y", "4e", 0.2082, 0.1074, 0.749], ["Mn", "2a", 0, 0, 0], ["Sc", "2d", 0.5, 0, 0.5], ["S", "4e", 0.1062, 0.179, 0.4318], ["S", "4e", 0.2554, 0.6745, 0.4398], ["S", "4e", 0.3774, 0.0398, 0.2391]], "relaxed_in": "r²SCAN", "starting_structure": "a calculated one from the Alexandria database"}, "ground_state": {"method": "r²SCAN", "program": "dft", "energy_above_hull_meV_per_atom": 36, "magnetic_order": "antiferromagnetic"}, "notes_on_the_results": {"notes": ["The gap of these bands, 0.58 eV, is well under HSE06's, 1.03, but HSE06 can overstate the gaps of such compounds, so either may be the nearer.", "The real crystal may be a metal, without these band edges.", "The magnetic cell is twice as large as the crystal's primitive cell. That folds the bands, so the next band can be the same one, brought from another wavevector.", "A check of the slopes at some points suggests that the interpolation makes the holes about 8% too heavy.", "The remaining notes are on the crystal's structure and ground state.", "In rougher runs, whose k-points may differ, another magnetic order has nearly the lowest one's energy, and a gap in r²SCAN that is about 0.4 eV narrower.", "Without a U, the gap in r²SCAN of a compound with moments on an open d shell can be several times too narrow."]}, "run_times": {"this_property": ["r²SCAN single point with band energies, 10 runs (40 atoms, 120 k-points, spin-polarised): from 1.7 min (bands at 1 k-point) to 6.1 min (bands at 263 k-points) on 16 vCPUs (AMD EPYC), summing to 39 min.", "BoltzTraP2, band interpolation and Boltzmann transport (40 atoms, 14 bands, 597 irreducible k-points): 32 s on 4 vCPUs (AMD EPYC).", "Together these used 11 vCPU-hours."]}}